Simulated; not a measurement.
{"step": "Ir(chd)* + O* → Ir(cyclo[CH2CHCHCHCHCH])* + OH*", "abbreviations": {"chd": "1,3-cyclohexadiene, C6H8"}, "face": "Ir(211)", "about": "Part of a network of reactions for the thermal atomic layer deposition of Ir on itself. The slab was cut from the crystal at rev-vdW-DF2's lattice (a = 3.859 Å), and is 8.5 Å thick, with its lowest 50% of atoms held. It has (111) terraces three atoms wide, between (100) steps. In rev-vdW-DF2's tests of this slab with Cl, CO and an adatom, a finer k-mesh than the energies' moved an energy of adsorption by up to 0.008 eV (0.4%), a wider cell (where the site was the same) by 0.009 eV (0.5%), and more held layers by 0.02 eV (1.2%), where the percentages are of those energies' mean size.", "method": "Plane-wave PAW DFT in our DFT code. rev-vdW-DF2 made the structures and vibrations, from starts that learned potentials proposed, and r²SCAN+rVV10, optB88-vdW and RPBE are single points on those structures. optB88-vdW is close kin to rev-vdW-DF2, so their agreement shows little, and RPBE has no dispersion, so it binds large fragments too weakly. A star marks what is adsorbed. Each fragment is alone in its cell on a clean face, where a film that grows is crowded and rough. Energies are electronic, with no zero-point energy unless they say so. The slab is Ir72, with its lowest 36 atoms held, in a cell of 1.09 nm² by 27.5 Å, with a dipole correction. Its k-mesh is 2×2 shifted for structures and 3×3 shifted for energies, which are extrapolated from a Gaussian smearing of 0.2 eV. Each energy had a search for lower electronic states. rev-vdW-DF2's also tested for a magnet, and the other methods have spin only where it found one. Wavenumbers are with the slab held still, so by the reduced mass the stretch of a bond to one of its atoms is too low, by up to about half where that atom is much the lighter. Reactants and products are each at their lowest found, and apart, from runs that aren't among those timed here. Atoms count as bonded within 1.22 times the sum of their covalent radii plus 0.1 Å, and hollows of different stacking aren't told apart.", "search": "The learned potential PET-MAD began 18 scans and 40 guesses with the bonds half made, and refined the lowest, which it also tried at 24 other places. Another learned potential climbed from 32 copies of the lowest tops. DFT tried 2 of the lowest paths, and a lower one may exist. Moves between sites and conformers are taken to be faster than the step. One calculator jumped between all these structures, which is the likely cause of any warning on its trajectory's energy.", "known_errors": ["Against 15 barriers of small molecules on Ru, Rh, Ir and NiAl, derived from measurements (three are those of functionals that match molecular beams, one of them RPBE), the mean absolute error was 0.41 eV (46% of the mean size) in rev-vdW-DF2, 0.50 (55%) in r²SCAN+rVV10, 0.35 (39%) in optB88-vdW and 0.16 (18%) in RPBE. On average rev-vdW-DF2 put the 7 from the gas 0.56 eV (77%) too low, the 5 splittings on the surface 0.29 eV (31%) too low and the 3 recombinations 0.28 eV (22%) too high. In rev-vdW-DF2, 29 differences between them of over 0.2 eV (0.87 on average) were 58% off, and 86% had the right sign. So rev-vdW-DF2 missed our pass mark (0.2 eV and 25%, with differences under 50% off and 85% right in sign). RPBE met it. Trends between faces are barely tested. No measured case had a halogen, a precursor or a large ligand, or was on Mo or a silicide.", "In all 26 whole reactions that were checked against tabulated enthalpies (of metal halides, carbonyls and RuO₄), all four methods put the way from the gaseous precursor to the film too far uphill, by a mean 1.6 to 1.9 eV a molecule (47% to 57% of the mean size). Their spread doesn't show this error, and how it's shared among the steps is unknown.", "A random 162 steps were searched again on PET-MAD alone, about three times as hard and from another seed. In rev-vdW-DF2 its top was over 0.1 eV lower (about 14% of a typical barrier) in 24, and that much higher in 11. Only 10 of the lower ones were converged saddles that lead to the products, and those were at most 0.5 eV lower.", "As a test of the program alone, VASP made r²SCAN+rVV10 single points on the same structures for 1099 steps of smaller fragments without spin. Its barriers differed from our DFT code's by a mean 0.004 eV (0.6% of their mean size), and by at most 0.03."], "outcome": "The top is a saddle that was converged on DFT's forces, with a negative curvature along its mode. DFT relaxations from its two sides gave the structures before and after it. Those could stop at 0.05 eV/Å, so either may be a shelf and no true minimum.", "top_above_the_reactants_eV": {"rev-vdW-DF2": 1.44, "r²SCAN+rVV10": 1.56, "optB88-vdW": 1.4, "RPBE": 1.24, "range": "0.32 eV, 23% of their mean size (0.16 eV without RPBE)"}, "reaction_energy_eV": {"rev-vdW-DF2": -0.29, "r²SCAN+rVV10": -0.38, "optB88-vdW": -0.24, "RPBE": -0.21, "range": "0.17 eV, 61% of their mean size (0.14 eV without RPBE)", "signs": "agree"}, "rates": {"about": "By transition-state theory, at kT/h over the highest in free energy of the top and the two sides, with no tunnelling, diffusion or count of equivalent paths. Where two fragments meet, a constant is per site, and is to be multiplied by both coverages. The adsorbate's atoms vibrate harmonically on a rigid slab, with imaginary modes and those under 50 cm⁻¹ raised to that, which understates the entropy of what is loosely bound.", "°C": [200, 300, 400], "forward": {"rev-vdW-DF2_zero_point_change_to_the_top_eV": -0.1, "rev-vdW-DF2_prefactor_over_the_top_at_300_°C_per_s": "2.9e+13", "log10_rate_constant_per_s": {"rev-vdW-DF2": [-0.9, 1.7, 3.5], "r²SCAN+rVV10": [-2.2, 0.6, 2.6], "optB88-vdW": [-0.5, 2.0, 3.7], "RPBE": [1.2, 3.4, 4.9], "range": [3.4, 2.8, 2.3], "range_without_RPBE": [1.7, 1.4, 1.1]}}, "backward": {"rev-vdW-DF2_zero_point_change_to_the_top_eV": -0.11, "rev-vdW-DF2_prefactor_over_the_top_at_300_°C_per_s": "1.9e+13", "log10_rate_constant_per_s": {"rev-vdW-DF2": [-4.0, -0.9, 1.2], "r²SCAN+rVV10": [-6.3, -2.8, -0.4], "optB88-vdW": [-3.1, -0.2, 1.8], "RPBE": [-1.1, 1.5, 3.2], "range": [5.2, 4.3, 3.6], "range_without_RPBE": [3.2, 2.6, 2.2]}}}, "in_rev-vdW-DF2": {"apart": {"Ir(chd)*": "Ir to 5 Ir; C to 1 Ir (×2)", "O*": "O to 2 Ir", "Ir(cyclo[CH2CHCHCHCHCH])*": "Ir to 5 Ir; C to 1 Ir (×3)", "OH*": "O to 2 Ir"}, "along_the_path": {"before": {"eV_against_the_top_on_the_structures_mesh": -1.16, "parting_C11–H12_Å": 1.1, "forming_H12–O16_Å": 2.61, "bonded": "Ir to 5 Ir; O to 2 Ir"}, "top": {"eV_against_the_top_on_the_structures_mesh": 0.0, "parting_C11–H12_Å": 1.36, "forming_H12–O16_Å": 1.25, "bonded": "Ir to 5 Ir; O to 2 Ir"}, "after": {"eV_against_the_top_on_the_structures_mesh": -0.46, "parting_C11–H12_Å": 2.08, "forming_H12–O16_Å": 0.99, "bonded": "Ir to 5 Ir; O to 2 Ir"}}, "at_the_top": {"bonds_to_the_slab_Å": {"Ir1–Ir(s)": [2.59, 2.62, 2.65, 2.7, 2.79], "O16–Ir(s)": [2.01, 2.02]}, "own_bonds_Å": {"Ir1–C2": 2.25, "Ir1–C4": 2.1, "C2–C4": 1.45, "Ir1–C6": 2.2, "C4–C6": 1.43, "C6–C8": 1.51, "C8–C11": 1.51, "C11–H12": 1.36, "C2–C14": 1.42, "C11–C14": 1.41, "H12–O16": 1.25}, "bader_charge_e": -0.35, "bader_charges_e": {"Ir1": 0.18, "C2": -0.09, "C4": -0.1, "C6": -0.08, "C8": 0.05, "C11": -0.13, "C14": -0.02, "O16": -0.86}, "work_function_eV": {"clean": 5.53, "with_it": 4.53}, "d_band_centre_of_the_bonded_atoms_when_clean_eV": -2.05, "largest_move_of_a_slab_atom_Å": 0.09, "wavenumbers_cm-1": "1417i 54 84 89 99 124 131 169 209 304 342 347 359 433 536 538 581 629 746 830 838 843 879 916 940 957 967 976 1072 1102 1131 1172 1211 1264 1275 1304 1370 1394 1405 1414 1491 2872 2886 2970 3047 3050 3082 3091", "structure_Å": "Ir1 0.00 0.00 0.86; C2 -0.74 0.98 2.74; H3 -1.82 1.16 2.74; C4 -0.23 -0.36 2.91; H5 -0.88 -1.19 3.19; C6 1.18 -0.48 2.65; H7 1.60 -1.49 2.63; C8 2.14 0.60 3.09; H9 3.03 0.59 2.42; H10 2.53 0.33 4.09; C11 1.52 1.98 3.13; H12 2.15 2.77 2.22; H13 1.90 2.67 3.90; C14 0.14 2.09 2.88; H15 -0.31 3.09 2.87; O16 2.84 3.55 1.53; Ir(s) -1.01 1.03 -1.33; Ir(s) 1.15 -0.74 -1.34; Ir(s) 1.44 1.81 -0.70; Ir(s) -0.32 -2.50 0.03; Ir(s) -2.46 -0.76 0.03; Ir(s) 1.75 4.41 0.07; Ir(s) 3.91 2.64 0.08"}}, "run_times": ["a search for a fragment's poses with the learned potential PET-MAD (87 atoms): 789 s on 16 vCPUs (Intel Xeon).", "a search for a step's saddles with the learned potential PET-MAD (88 atoms): 1,034 s on 16 vCPUs (AMD EPYC).", "rev-vdW-DF2 search for a saddle and its ends in our DFT code, with the learned potential PET-MAD choosing the steps (88 atoms): 694 s on 16 vCPUs (AMD EPYC).", "rev-vdW-DF2 relaxation of a slab in our DFT code (72 atoms): 37 s on 16 vCPUs (AMD EPYC).", "rev-vdW-DF2 single point on a slab in our DFT code, with a search for lower electronic states, 3 runs (72 to 88 atoms): 43 to 1,293 s each on 16 vCPUs (AMD EPYC, Intel Xeon).", "r²SCAN+rVV10 single point on a slab in our DFT code, with a search for lower electronic states, 2 runs (72 to 88 atoms): 302 to 393 s each on 16 vCPUs (AMD EPYC, Intel Xeon).", "optB88-vdW single point on a slab in our DFT code, with a search for lower electronic states, 2 runs (72 to 88 atoms): 76 to 162 s each on 16 vCPUs (AMD EPYC, Intel Xeon).", "RPBE single point on a slab in our DFT code, with a search for lower electronic states, 2 runs (72 to 88 atoms): 53 to 55 s each on 16 vCPUs (AMD EPYC).", "searches for saddles and their ends with a learned potential, and not DFT (88 atoms): 16 s on one shared H100.", "rev-vdW-DF2 force constants of an adsorbate by finite differences in our DFT code, 3 runs (88 atoms): 822 to 1,221 s each on 16 vCPUs (Intel Xeon)."]}